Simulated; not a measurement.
{"formula": "C14H18O12S2Zn", "space_group": "P-1", "property": "lattice thermal conductivity", "of": {"temperature_K": 600}, "method": {"name": "the phonons' Boltzmann equation with three-phonon, four-phonon and isotope scattering, and wave-like tunnelling between branches, on forces from r²SCAN+rVV10", "program": "The DFT code, phono3py 4.13 and FourPhonon 1.3, with our own scripts for the force constants", "known_error": "In our tests near 300 K, some in PBEsol, crystals that were too anharmonic for this method or had imaginary modes came out at 0.3 to 4 times the measured value."}, "notes": ["An element's sites are numbered in the order in which the structure lists them.", "Wavevectors q are in the reciprocal axes of the conventional cell.", "The remaining notes are on the crystal's structure and ground state.", "The gap in r²SCAN+rVV10 is typically 20 to 30% too narrow, by our tests."], "caution": "Some of these results are doubtful; see the notes after them.", "structure": {"cell": {"a": 5.356, "b": 6.85, "c": 11.995, "alpha": 90.8, "beta": 95.89, "gamma": 101.68}, "sites": [["Zn", "1a", 0, 0, 0], ["H", "2i", 0.0357, 0.6597, 0.9028], ["H", "2i", 0.0954, 0.0227, 0.676], ["H", "2i", 0.0988, 0.6086, 0.4556], ["H", "2i", 0.1062, 0.7087, 0.2578], ["H", "2i", 0.1036, 0.133, 0.478], ["H", "2i", 0.1682, 0.2636, 0.18], ["H", "2i", 0.3015, 0.3962, 0.8868], ["H", "2i", 0.3098, 0.5836, 0.7393], ["H", "2i", 0.4776, 0.6091, 0.9079], ["C", "2i", 0.2705, 0.1048, 0.6466], ["C", "2i", 0.2751, 0.689, 0.4275], ["C", "2i", 0.2779, 0.7441, 0.3166], ["C", "2i", 0.2745, 0.1629, 0.5368], ["C", "2i", 0.4925, 0.3025, 0.3772], ["C", "2i", 0.4984, 0.7386, 0.5017], ["C", "2i", 0.4958, 0.1514, 0.7191], ["O", "2i", 0.1035, 0.2669, 0.1004], ["O", "2i", 0.2495, 0.8496, 0.0862], ["O", "2i", 0.2882, 0.6069, 0.6561], ["O", "2i", 0.2837, 0.1481, 0.9024], ["O", "2i", 0.2936, 0.2506, 0.314], ["O", "2i", 0.3125, 0.5397, 0.8717], ["S", "2i", 0.4889, 0.0512, 0.8567]], "relaxed_in": "r²SCAN+rVV10", "starting_structure": "a measured one from the Crystallography Open Database"}, "values": {"conductivity_W_per_m_K": null}, "ground_state": {"method": "r²SCAN+rVV10", "program": "dft", "energy_above_hull_meV_per_atom": 162, "magnetic_order": "none"}, "notes_on_the_results": {"notes": ["The conductivity isn't settled, since at 600 K the calculated widths of its phonons are on average 50.5% of their frequencies, counting none as over 100%, and we trust this perturbation theory only up to 8%. Without four-phonon scattering, whose calculated rates are unsure once they are so high, the mean width would be 13.9%. The fitted force constants give no imaginary phonon.", "Much of the heat would pass by tunnelling between modes, which this method overestimates in a crystal of weakly bound layers, chains or molecules. The solution itself came to 2.57 W/(m K), as a mean over directions. That and the figures below may be far off, and count as no values. In our tests, crystals that were too anharmonic mostly came out at 0.4 to 0.9 times their measured conductivities, but CuI at 4 times. The force constants were fitted to the forces in 142 randomly displaced supercells, with Born charges found by perturbation theory with r²SCAN.", "By direction, the solution came to 3.44 W/(m K) along a, 1.27 along b and 2.54 along c, and its principal values are 1.04, 2.44 and 4.22. The lowest lies 23° from b. The lowest isn't settled, since much of it is tunnelling between modes, which this method overestimates across weakly bound layers or chains. The middle principal value, 2.44, may be too high, since 95% of it is tunnelling between modes, which this method overestimates across weakly bound chains or molecules.", "The heat capacity is 3.02 MJ/(m³ K). In displacements as large as classical thermal motion's, the cubic forces are 20% of the harmonic ones. The strongest bonds set that figure, which says little of a loosely held atom. Over all the modes, most of which carry little heat, the phonons' widths are on average 50.5% of their frequencies, and would be 13.9% without four-phonon scattering. Four-phonon collisions make 48% of the scattering of those that carry the heat.", "Half of the heat is carried by phonons below 40 cm⁻¹, and nine tenths below 279, in a spectrum that reaches 3688 and whose widest gap runs from 1694 to 2877. Half is carried by free paths of over 2.7 nm, in modes that hold 0.14% of the heat capacity. Half is carried by phonons that are faster than 2.5 km/s, and half by those that live longer than 0.60 ps. These medians follow whichever modes still carry the heat, so more scattering can raise them.", "By frequency, in steps of 50 cm⁻¹ from zero, the shares of the heat are 57, 20, 4, 5, 4, 3, 3, 0 and 1%, with 4% above 450. By branch, counted from the lowest at each wavevector, the first 6 carry 25, 23, 12, 2, 9 and 2%, and the other 135 together 27%.", "These are the 8 modes with the largest shares of the heat on this mesh of 105 wavevectors, each with its number of equivalent wavevectors, its frequency, speed and lifetime, and their joint share: branch 1 at q = (1/7, −1/5, 0), ×2, 25 cm⁻¹, 5.4 km/s, 1.1 ps, 10.5%; branch 2 at q = (1/7, 0, 0), ×2, 26 cm⁻¹, 3.2 km/s, 2.9 ps, 9.2%; branch 1 at q = (0, 0, 1/3), ×2, 15 cm⁻¹, 2.5 km/s, 4.1 ps, 8.9%; branch 3 at q = (0, 1/5, 0), ×2, 40 cm⁻¹, 3.7 km/s, 1.6 ps, 7.8%; branch 5 at q = (0, 0, 1/3), ×2, 65 cm⁻¹, 5.1 km/s, 0.60 ps, 5.6%; branch 2 at q = (0, 1/5, 0), ×2, 22 cm⁻¹, 2.5 km/s, 1.9 ps, 4.5%; branch 2 at q = (0, 0, 1/3), ×2, 24 cm⁻¹, 2.5 km/s, 1.7 ps, 3.7%; branch 1 at q = (0, 1/5, 0), ×2, 16 cm⁻¹, 2.3 km/s, 1.2 ps, 2.2%. The modes nearest Γ also stand for the longer waves that the mesh misses, so their shares, and those of the lowest frequencies, depend on the mesh. The four-phonon rates are sampled at random, so the lifetime and share of a mode that is scattered mostly that way can be far off.", "It would be 8% higher without four-phonon scattering, the same with one isotope of each element, and the same by relaxation times, which treat every collision as resisting the flow. Tunnelling between modes gives 96% of it, or 2.5 W/(m K), which is left out of the shares of the heat above. In grains of 100 nm, whose walls scatter every phonon, it is 2.56 W/(m K), or 100% as much. That includes 2.5 W/(m K) of tunnelling, which was calculated again with the walls' scattering added to the modes' widths. Of the heat in those grains, tunnelling aside, half is carried below 40 cm⁻¹ and nine tenths below 284, and the lowest three branches carry 58%. Tunnelling isn't calculated again for the mean values without four-phonon scattering and with one isotope of each element, but is held at 2.5 W/(m K).", "By the fitted force constants, the lowest optical mode at Γ is 54 cm⁻¹, with 48% of its kinetic energy on O (12% on O5 and 11% on O3), 27% on C and 14% on Zn; and the lowest mode of the waves that double the cell, at q = (1/2, 1/2, 1/2), is 16 cm⁻¹, with 67% of its kinetic energy on O (25% on O6 and 22% on O1), 12% on S, 11% on C and 10% on H. Under 40 cm⁻¹ the fit can be off by tens of cm⁻¹, and can hide a weak instability. A mode can be low because its atoms are heavy, so these shares needn't show which atom is held most loosely.", "At 600 K its phonons are strongly damped. Heat then also shifts their frequencies, which is left out, and can change the value by a third or more. The widths and the four-phonon share may be too high, and the conductivity too low, since the crystal has stiff bonds, with phonons up to 3688 cm⁻¹, and where such bonds swing, as in a molecular ion, this method can overstate four-phonon scattering. Hydrogen's zero-point motion is large, and its effect on the force constants is left out. In our test, r²SCAN gave LiH 1.5 times its measured conductivity, and NaH 3 times a pressed pellet's.", "Its harmonic spectrum, by frozen waves, leaves it unsettled whether any mode is imaginary. The lowest came out at 15i cm⁻¹ at q = (1/2, 1/2, 1/2).", "The remaining notes are on the crystal's structure and ground state.", "Its volume ends 5% smaller than in the measured structure from which it began. The calculation leaves out thermal and zero-point expansion."]}, "run_times": {"this_property": ["Drawing of randomly displaced supercells: 12 s on 4 vCPUs (AMD EPYC).", "r²SCAN+rVV10 single point, 146 runs: from 5 s (141 atoms, 2 k-points) to 36 s (235 atoms, 2 k-points) on 16 vCPUs, summing to 29 min.", "r²SCAN DFPT permittivity and Born charges with their ground state (47 atoms, 40 k-points, further k-points of its own for the field's response): 48 s on 16 vCPUs (Intel Xeon).", "phono3py and FourPhonon, phonon Boltzmann transport with three-phonon scattering and randomly sampled four-phonon processes, after a fit of force constants to given forces (47 atoms, 105 three-phonon q-points): 89 min on 16 vCPUs (Intel Xeon).", "Together these used 32 vCPU-hours."]}}